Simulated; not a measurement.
{"formula": "PbTe2", "space_group": "Pa-3", "property": "Seebeck coefficient against doping and temperature", "of": {"carriers": "electrons"}, "method": {"name": "Boltzmann equation at a constant relaxation time, on r²SCAN's bands with spin–orbit coupling and without rVV10", "program": "The DFT code and BoltzTraP2 26.3.1", "known_error": "In our tests on six undoped semimetals at 300 K, it had the wrong sign in four, and missed the measured coefficients by 9 to 177 μV/K. In later tests with the DFT code on ScAs and WSi₂, whose bands overlap by over 1 eV, it had the right signs, and missed their small coefficients by up to 7 μV/K. In our tests on 18 doped crystals with gaps under 1 eV in r²SCAN, it missed 76 measured coefficients by 24 μV/K in the median, and nine in ten by under 100."}, "notes": ["Each mass is that of one parabolic band with as many electrons and the same conductivity or Seebeck coefficient. Those are of the electrons alone, and count the undoped crystal's own among them.", "While one sign of carrier conducts, the coefficient depends on how the relaxation time changes with energy, and not on its length. The second set of values has scattering in proportion to the density of states, which in doped crystals missed measurements by more, nearly always falling short, and sometimes had the wrong sign.", "The highest power factor is sought among the dopings of 10¹⁷ to 10²¹ per cm³ that give the coefficient the carriers' own sign, and leave the Fermi level within 0.5 eV of the gap.", "Doping only moves the Fermi level in the static crystal's bands, which is crude at 10²¹ per cm³. Phonon drag and polarons are left out, and whether the crystal can be so doped or so heated isn't calculated.", "The remaining notes are on the crystal's structure and ground state.", "Without spin–orbit coupling, the gap in r²SCAN+rVV10 of a compound of Pb, Bi or Po can be far wider than the real one, as it is in PbTe and Bi₂Te₃.", "With spin–orbit coupling a gap in r²SCAN+rVV10 is usually too narrow, so it needn't be nearer the real one than the gap without."], "caution": "Some of these results are doubtful; see the notes after them.", "values": {"net_doping_per_cm3": [1e+18, 1e+19, 1e+20, 1e+21], "seebeck_coefficient_microvolt_per_K": {"300 K": [-36, -214, -199, -66], "600 K": [27, -8, -196, -113], "900 K": [54, 43, -66, -135]}, "seebeck_coefficient_with_scattering_by_density_of_states_microvolt_per_K": {"300 K": [23, -5, 55, 10], "600 K": [69, 70, 62, 39], "900 K": [69, 71, 82, 70]}, "conductivity_over_relaxation_time_1e18_per_ohm_m_s": {"300 K": [0.64, 0.8, 4.6, 29], "600 K": [2.7, 2.6, 3.9, 23], "900 K": [5.8, 5.7, 5.4, 19]}, "undoped_seebeck_coefficient_microvolt_per_K": {"300 K": -8, "600 K": 30, "900 K": 55}, "undoped_seebeck_coefficient_with_scattering_by_density_of_states_microvolt_per_K": {"300 K": 29, "600 K": 69, "900 K": 68}, "undoped_conductivity_over_relaxation_time_1e18_per_ohm_m_s": {"300 K": 0.65, "600 K": 2.8, "900 K": 5.9}, "undoped_carriers_of_each_sign_per_cm3": {"300 K": 3.7e+18, "600 K": 2e+19, "900 K": 5.1e+19}, "fermi_level_above_the_conduction_band_bottom_eV": {"300 K": [-0.02, 0.01, 0.07, 0.18], "600 K": [-0.08, -0.07, 0.0, 0.15], "900 K": [-0.14, -0.13, -0.07, 0.12]}, "conductivity_mass_in_electron_masses": {"300 K": [0.5, 0.52, 0.61, 0.99], "600 K": [0.88, 0.88, 0.92, 1.2], "900 K": [1.2, 1.2, 1.3, 1.5]}, "seebeck_mass_in_electron_masses": {"300 K": [1.6, 1.7, 2.1, 2.2], "600 K": [2.1, 2.1, 2.2, 2.1], "900 K": [2.1, 2.1, 2.1, 1.9]}, "highest_power_factor_over_relaxation_time_1e10_W_per_m_K2_s": {"300 K": 20, "600 K": 33, "900 K": 34}, "doping_at_that_power_factor_per_cm3": {"300 K": 2e+20, "600 K": 5e+20, "900 K": 9e+20}, "seebeck_coefficient_at_that_power_factor_microvolt_per_K": {"300 K": -150, "600 K": -158, "900 K": -144}, "gap_of_these_bands_eV": 0.0}, "structure": {"cell": {"a": 7.683}, "sites": [["Pb", "4a", 0, 0, 0], ["Te", "8c", 0.3964, 0.3964, 0.3964]], "relaxed_in": "r²SCAN+rVV10", "starting_structure": "a calculated one from the Alexandria database"}, "ground_state": {"method": "r²SCAN+rVV10", "program": "dft", "energy_above_hull_meV_per_atom": 69, "magnetic_order": "none"}, "notes_on_the_results": {"notes": ["The undoped crystal's own electrons and holes change the coefficient by 10 μV/K or more up to 10¹⁹ per cm³ at 300 K, up to 10²⁰ at 600 K and up to 10²¹ at 900 K, and the second set's often at heavier doping and lower temperature too. Those values, of which some even have their sign reversed, hang on the gap, and on giving electrons and holes the same relaxation time. r²SCAN can close a real gap. HSE06 gives these bands no gap.", "The bands have next to no gap or overlap, against a gap of 0.38 eV without spin–orbit coupling. A narrow gap or an overlap can change much with the method, and these results with it.", "Within 0.3 eV of their bottom, the conduction bands have minima at Γ (one valley), at a point near k = (0.33, 0.31, 0.31) (8 valleys, 0.06 eV higher), at a point near k = (0.4, 0, 0) (3 valleys, 0.18 eV higher), at X (3 valleys, 0.20 eV higher) and further off at other points. Here k is in the reciprocal axes of the conventional cell. Valleys with a barrier of under 15 meV between them count as one. Where two bands cross, the interpolation can make the crossing look like a valley.", "The sums count the calculated bands' states within 1.2 eV of the band edges, with BoltzTraP2's limit on the Fermi function's argument (fd._FD_XMAX) set to 60. For the second set, our script finds the mean squared velocity at each energy in bins of 0.005 meV, on up to eight randomly shifted k-meshes.", "BoltzTraP2 interpolated the bands from 81 k-points that symmetry leaves distinct, and misses further points near the edges by about 2 meV. As a check, the sums were repeated with those further points in the interpolation, and on a coarser mesh of the interpolated bands, each time with other random shifts. That changes the given tables of Seebeck coefficients and conductivities by 2% or less, with a coefficient's size taken as at least 86 μV/K and at most 500.", "The undoped values hang on the gap, and the coefficient above all on the assumption that electrons and holes have the same relaxation time. At 300 K the two sets disagree even in its sign, so the bands alone don't settle it.", "The remaining notes are on the crystal's structure and ground state.", "Another structure of this formula, one built by analogy with a form of PbSe₂, in space group I4/mcm, lies 19 meV per atom below the crystal."]}, "run_times": {"this_property": ["r²SCAN single point, 2 runs (12 atoms): 8 s (3×3×3 k-mesh) and 11 s (5×5×5 k-mesh) on 4 vCPUs (AMD EPYC).", "r²SCAN single point with band energies, 2 runs (12 atoms, 54 k-points): 12 s (bands at 9 k-points) and 23 s (bands at 32 k-points) on 4 vCPUs (AMD EPYC).", "r²SCAN+SOC single point with band energies, 4 runs (12 atoms, 54 k-points): from 16 s (bands at 11 k-points) to 3.2 min (bands at 89 k-points) on 16 vCPUs (Intel Xeon), summing to 4.1 min.", "BoltzTraP2, band interpolation and Boltzmann transport, 3 runs (12 atoms, 10 bands): from 20 s to 37 s (both of those: 81 irreducible k-points) on 4 vCPUs (AMD EPYC), summing to 80 s.", "BoltzTraP2, band interpolation and search for valleys (12 atoms, 10 bands, 81 irreducible k-points): 3 s on 4 vCPUs (Intel Xeon).", "Together these used 75 vCPU-minutes."]}}